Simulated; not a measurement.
{"formula": "Cu2CdSnTe3S", "space_group": "Cm", "property": "point defect", "of": {"defect": "In on Cd's site"}, "method": {"name": "r²SCAN+rVV10 supercell at one k-point, searched from several starting structures in PBEsol, corrected for its size, and set against HSE06's band edges", "program": "VASP 6.6.1, with our DFT code for the band edges and the permittivity, and pydefect 0.10.1 for the correction"}, "notes": ["Charges from +1 to −1 were calculated, in a supercell of 48 atoms whose images lie 11.3 Å apart. There, at one mean-value k-point, away from Γ, VASP relaxed eleven defect structures with PBEsol, and then, with r²SCAN+rVV10, the best at each charge that the defect held. A relaxation stops, often at its first step in the second functional, once it is predicted to gain under 4 meV more in the first or 8 meV in the second, and that gain is counted. One that runs out of steps may have up to 50 meV left. The size correction (after Kumagai and Oba) uses a static permittivity of 12.5 to 14.3 by axis, from our DFT code's perturbation theory with r²SCAN. That functional gives this crystal a direct gap of only 0.22 eV, so the permittivity is a rough one, from a coarse k-mesh that avoids the points of high symmetry.", "Only the nearest neighbours are listed, so longer bonds may be left out.", "The remaining notes are on the crystal's structure and ground state.", "The ground state's two gaps alone don't show whether spin–orbit coupling has inverted the bands.", "r²SCAN+rVV10 puts Cu's and Ag's filled d levels too high, so such a compound's gap is typically 0.6 to 1.1 eV too narrow, and can close."], "caution": "Some of these results are doubtful; see the notes after them.", "structure": {"cell": {"a": 8.544, "b": 8.569, "c": 7.3, "beta": 125.2}, "sites": [["Cu", "4b", 0, 0.2241, 0], ["Cd", "2a", 0.4687, 0, 0.4588], ["Sn", "2a", 0.0053, 0, 0.4693], ["Te", "2a", 0.6062, 0, 0.1873], ["Te", "4b", 0.1336, 0.25, 0.763], ["S", "2a", 0.101, 0, 0.2046]], "relaxed_in": "r²SCAN+rVV10", "starting_structure": "a calculated one from the Open Quantum Materials Database"}, "values": {"host_band_gap_eV": 0.73, "stable_charges": [1, 0], "transition_levels": [{"charges": "+1/0", "above_valence_band_eV": 0.71, "below_conduction_band_eV": 0.02, "kind": "shallow donor"}], "formation_energy_with_fermi_level_at_valence_band_top_eV": {"+1": -0.01, "0": 0.7, "-1": 2.08}, "formation_energy_with_fermi_level_in_mid_gap_eV": 0.35, "growth_for_these_energies": {"favours_the_defect": "most", "chemical_potentials_from_elements_at_0_K_eV": {"In": -1.18, "Cd": -1.03}, "in_equilibrium_with": ["the phases into which the crystal would decompose, in its place", "solid CdTe from the Materials Project", "solid SnTe from the Materials Project", "solid Cu₃SnS₄ from Alexandria", "solid Cu₅Sn₂Te₇ from the Materials Project", "solid CuInS₂ from the Materials Project"]}}, "ground_state": {"method": "r²SCAN+rVV10", "program": "our DFT code", "energy_above_hull_meV_per_atom": 32, "magnetic_order": "none"}, "notes_on_the_results": {"notes": ["Aligned by the mean electrostatic potential, HSE06's valence-band top lies 0.44 eV below r²SCAN+rVV10's, and its conduction-band bottom 0.11 eV above r²SCAN+rVV10's, whose gap is 0.18 eV with the supercell's settings. These values leave out spin–orbit coupling, which narrows the ground state's gap by 0.08 eV. Unless it is said below, a deep level stays put while those edges move, so its depth changes by that edge's shift.", "The level (+1/0) is shallow: no deeper state of its electron was found by a search that began in PBEsol, and a hydrogen-like model with a calculated band mass of 0.23 free-electron masses binds it by roughly 0.017 eV. No negative state was found to be stable in the gap (though the crossing (+1/−1) lies only 0.32 eV inside the conduction band).", "At a charge of +1, it has 1 S at 2.56 Å and 3 Te at 2.79 to 2.82 Å, where Cd had 1 S at 2.57 Å and 3 Te at 2.82 Å.", "At a charge of −1 it or the atoms near it can rearrange, but the best such structure that was found misses being stable by 0.66 eV where it comes nearest: it has 1 S at 2.60 Å and 3 Te at 2.76 to 2.86 Å, where Cd had 1 S at 2.57 Å and 3 Te at 2.82 Å, and lies 0.4 Å off the site, and one Sn atom has moved 0.8 Å away from the defect's site.", "These energies put the crystal 32 meV per atom above its competing phases of other formulas, so it is taken as level with them, which narrows the chemical potentials' range or fixes them.", "At a charge of −1 the extra electrons spread widely from each of the search's usual starting structures that settled in PBEsol, whose conduction band lies too low. So four distorted starting structures were relaxed again at a k-point where that band lies 0.25 eV higher. The lowest structure that kept those electrons localised was relaxed in r²SCAN+rVV10 at the usual k-point, and kept them there too.", "With the Fermi level less than 0.01 eV above the valence-band top its energy is below zero, so it would form until it had pushed the Fermi level back."], "on_the_method": {"known_error": "Twenty donors' levels were 0.15 eV from measured ones on average, but the seven deeper than 0.1 eV were 0.4 off and the worst 1.4; formation energies were 0.5 eV off for Schottky and Frenkel pairs, nearly all in halides, and a like calculation of neutral oxygen vacancies was 0.8 eV off."}}, "run_times": {"this_property": ["Our DFT code, r²SCAN single point, 2 runs (8 atoms): 8 s (45 k-points) and 16 s (180 k-points) on 4 vCPUs (AMD EPYC).", "Our DFT code, r²SCAN single point with band energies (8 atoms, 5×5×5 k-mesh, bands at 172 k-points): 20 s on 16 vCPUs (AMD EPYC).", "Our DFT code, r²SCAN single point with band energies, 2 runs (8 atoms, 5×5×5 k-mesh): 13 s (bands at 10 k-points) and 15 s (bands at 15 k-points) on 4 vCPUs (AMD EPYC).", "Our DFT code, HSE06 single point with band energies, 2 runs (8 atoms, 75 k-points): 96 s (bands at 5 k-points) and 2.2 min (bands at 3 k-points) on 16 vCPUs.", "Our DFT code, HSE06 single point (8 atoms, 75 k-points): 1.9 min on 16 vCPUs (Intel Xeon).", "Our DFT code, r²SCAN single point with band energies (8 atoms, 100 k-points, bands at 4 k-points): 23 s on 4 vCPUs (Intel Xeon 6975P-C).", "Our DFT code, r²SCAN DFPT permittivity and Born charges with their ground state (8 atoms, 45 k-points): 7.6 min on 4 vCPUs (AMD EPYC 9R45).", "Our DFT code, r²SCAN DFPT Γ-point phonons with their ground state (8 atoms, 45 k-points): 41 min on 4 vCPUs (Intel Xeon 6975P-C).", "pydefect, finite-size charge corrections, 11 runs: 2 to 3 s each on 4 vCPUs (AMD EPYC), summing to 24 s.", "Its runs, timed or not, include those on the perfect crystal, and any on an element, but not those behind its hull of competing phases."]}}